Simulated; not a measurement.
{"formula": "Ag4Mn3Te8", "space_group": "R-3m", "property": "plasma frequency and Fermi velocity", "method": {"name": "r²SCAN+rVV10", "program": "The DFT code and BoltzTraP2 26.3.1", "known_error": "In our tests on 28 metals, its plasma frequencies missed the measured ones by 13% in the median and were mostly too high, most of all in the magnets Fe and FeSn, at 1.7 and 2.6 times the measured."}, "notes": ["BoltzTraP2 interpolated the bands from 1156 irreducible k-points. The sums over the Fermi surface are at 300 K, without spin–orbit coupling. The plasma frequency is Drude's, unscreened. All electrons are taken to have one mean free path λ, which isn't calculated. Correlations that make electrons heavier are left out.", "These are the figures of the magnetic order that is given, and can change much with that order.", "The remaining notes are on the crystal's structure and ground state.", "r²SCAN+rVV10 can give a metal moments that are too large, or that the real one lacks, and can choose the wrong order."], "values": {"plasma_frequency_eV": 3.35, "rms_fermi_velocity_1e5_m_per_s": 4.69, "resistivity_times_mean_free_path_1e-16_ohm_m2": 22.0, "lowest_plasma_frequency_eV": 3.21, "highest_plasma_frequency_eV": 3.41, "resistivity_times_mean_free_path_along_best_axis_1e-16_ohm_m2": 21.2, "resistivity_times_mean_free_path_along_worst_axis_1e-16_ohm_m2": 23.8, "spin_polarisation_of_current_percent": 43}, "structure": {"cell": {"a": 8.108, "c": 20.969}, "sites": [["Ag", "3a", 0, 0, 0], ["Ag", "3b", 0, 0, 0.5], ["Ag", "6c", 0, 0, 0.3648], ["Mn", "9d", 0.5, 0, 0.5], ["Te", "6c", 0, 0, 0.2371], ["Te", "18h", 0.1545, 0.8455, 0.0902]], "relaxed_in": "r²SCAN+rVV10", "starting_structure": "a calculated one from the Alexandria database"}, "ground_state": {"method": "r²SCAN+rVV10", "program": "dft", "energy_above_hull_meV_per_atom": 45, "magnetic_order": "ferromagnetic"}, "notes_on_the_results": {"notes": ["The plasma frequency is 3.41 eV in the ab plane and 3.21 along c, with a root mean square of 3.35.", "The resistivity times λ is 21.2 × 10⁻¹⁶ Ω m² in the ab plane and 23.8 along c, with a harmonic mean of 22.0.", "The mean plasma frequency is 2.83 eV for the majority spin and 1.79 eV for the minority spin, which add in squares. In these sums the two spins have 0.35 and 0.17 states per eV and atom, with root-mean-square velocities of 4.84 and 4.37 × 10⁵ m/s. With one relaxation time, the current's spin polarisation is 43%, in favour of the majority spin."]}, "run_times": {"this_property": ["r²SCAN+rVV10 single point with band energies, 13 runs (15 atoms, 6×6×6 k-mesh, spin-polarised): from 37 s (bands at 208 k-points) to 2.4 min (bands at 320 k-points) on 16 vCPUs, summing to 19 min.", "BoltzTraP2, band interpolation and Boltzmann transport, 5 runs (15 atoms, 15 bands): from 4 s (32 irreducible k-points) to 14 s (1,156 irreducible k-points) on 4 vCPUs (AMD EPYC), summing to 33 s.", "Together these used 5.2 vCPU-hours."]}}